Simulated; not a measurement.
{"formula": "Nb6Mo5Ge", "space_group": "Immm", "property": "plasma frequency and Fermi velocity", "method": {"name": "r²SCAN", "program": "The DFT code and BoltzTraP2 26.3.1", "known_error": "In our tests on 28 metals, its plasma frequencies missed the measured ones by 13% in the median and were mostly too high, most of all in the magnets Fe and FeSn, at 1.7 and 2.6 times the measured."}, "notes": ["BoltzTraP2 interpolated the bands from 1178 irreducible k-points. The sums over the Fermi surface are at 300 K, without spin–orbit coupling. The plasma frequency is Drude's, unscreened. All electrons are taken to have one mean free path λ, which isn't calculated. Correlations that make electrons heavier are left out."], "structure": {"cell": {"a": 4.54, "b": 6.465, "c": 13.64}, "sites": [["Nb", "4g", 0, 0.2411, 0], ["Nb", "8l", 0, 0.2527, 0.3316], ["Mo", "2b", 0, 0.5, 0.5], ["Mo", "4i", 0, 0, 0.1686], ["Mo", "4j", 0.5, 0, 0.3393], ["Ge", "2c", 0.5, 0.5, 0]], "relaxed_in": "r²SCAN", "starting_structure": "a calculated one from the Alexandria database"}, "values": {"plasma_frequency_eV": 3.99, "rms_fermi_velocity_1e5_m_per_s": 4.37, "resistivity_times_mean_free_path_1e-16_ohm_m2": 14.5, "lowest_plasma_frequency_eV": 3.71, "highest_plasma_frequency_eV": 4.39, "resistivity_times_mean_free_path_along_best_axis_1e-16_ohm_m2": 11.8, "resistivity_times_mean_free_path_along_worst_axis_1e-16_ohm_m2": 16.4}, "ground_state": {"method": "r²SCAN", "program": "dft", "energy_above_hull_meV_per_atom": 69, "magnetic_order": "none"}, "notes_on_the_results": {"notes": ["The plasma frequency is 4.39 eV along b, 3.83 along c and 3.71 along a, with a root mean square of 3.99. On their own k-mesh, these sums have 0.53 states per eV and atom at the Fermi level.", "The resistivity times λ is 11.8 × 10⁻¹⁶ Ω m² along b, 16.3 along c and 16.4 along a, with a harmonic mean of 14.5."]}, "run_times": {"this_property": ["r²SCAN single point with band energies, 7 runs (12 atoms, 240 k-points): from 11 s (bands at 188 k-points) to 32 s (bands at 1,178 k-points) on 16 vCPUs (AMD EPYC), summing to 2.2 min.", "BoltzTraP2, band interpolation and Boltzmann transport, 4 runs (12 atoms, 9 bands): from 4 s (77 irreducible k-points) to 10 s (1,178 irreducible k-points) on 4 vCPUs (Intel Xeon), summing to 23 s.", "Together these used 36 vCPU-minutes."]}}